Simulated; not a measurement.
{"material": "amorphous SiO₂/largely crystalline HfO₂ with an oxide layer of 75% Dy and 25% La", "family": "dipole layers between amorphous silica and largely crystalline hafnia", "design": {"dopant": "La", "codopant": "Dy", "share": 75}, "added_cations_1e14_per_cm2": {"Dy": 5.44, "La": 1.81}, "method": "Learned potentials made this structure. NEP89 quenched the two films, and PET-MAD relaxed them, and then, with every mass set to 25 u, melted the middle of the stack at 5000 K, held it at 3200 K for 4.5 ps, cooled it to 1400 K in 9 ps and then to 100 K, and relaxed it. r²SCAN in our DFT code at 500 eV (PAW, Γ point, dipole correction) then relaxed it for up to 12 steps, towards 0.12 eV/Å. Atoms tagged 0 stayed where the potentials put them, and those tagged 2 moved as one body. The undoped stacks' and crystalline oxides' values were calculated beforehand in our DFT code, with the same PAW files. A threshold shift is the vacuum step of a blank, which is the same stack with a layer of HfO₂, less this stack's. The learned potential is poor for open 4f shells, so it melted Y in place of Dy, and only the DFT relaxation tells the two apart. There Dy is trivalent, with its 4f electrons held in the core, so their levels are left out of the gap.", "check_against_measurements": "This method missed its check: for six elements, differences between mean shifts were 0.32 V off, where 0.25 was allowed and predicting no change gives 0.44. That supports a large change's direction, and not its size. The other quantities are unchecked. Measured with Dy alone, in other stacks: about −0.25 V from a 1 nm cap, of which an unknown share reached the interface (Van Elshocht et al., Journal of Vacuum Science and Technology B 27, 209, 2009).", "limits": "There is no silicon channel, gate metal or fixed charge, and the layer was put at the interface by hand. The potentials have no explicit long-range electrostatics. PET-MAD's energies favour large dipoles more than r²SCAN's do, so it probably exaggerates differences between layers. The slab's free faces can set its gap. The melt's height is fixed by an assumed volume for each oxide, which the added thickness mostly repeats.", "note": "This is one small glass. Its step scatters from glass to glass by 0.6 to 1.2 V, depending on the layer, so only the mean of many is a prediction. A state's shares are as our DFT code divides it among the atoms, and another division would give other shares.", "caution": "Some of these results are doubtful; see the notes after them.", "zero_of_the_shifts": "The blank only adds HfO₂ to HfO₂, which should shift nothing, yet its vacuum step lies 0.26 ± 0.05 V from that of the stack with no layer, for an unknown cause. So the zero of these shifts is unsure by about that much, and those from the blank were mostly more negative than the measured ones.", "threshold_shift_of_all_cells_V": {"mean": -0.403, "standard_error": 0.076, "cells": 128, "mean_from_the_stack_with_no_layer": -0.138}, "r2SCAN": {"vacuum_step_hafnia_less_silica_eV": -0.145, "slab_gap_eV": 3.059, "highest_filled_state_shares": {"Si": 0.0, "O": 0.94, "Hf": 0.04, "La": 0.0, "Dy": 0.01}, "lowest_empty_state_shares": {"Si": 0.46, "O": 0.54, "Hf": 0.0, "La": 0.0, "Dy": 0.0}, "threshold_shift_V": -1.228, "largest_force_left_eV_per_angstrom": 0.422, "dopants": {"Dy": {"effective_coordination_number": 5.84, "oxygen_bond_angstrom": 2.29, "share_of_its_oxygens_on_Si": 0.39, "share_of_its_oxygens_on_Hf": 0.68}, "La": {"effective_coordination_number": 5.19, "oxygen_bond_angstrom": 2.413, "share_of_its_oxygens_on_Si": 0.3, "share_of_its_oxygens_on_Hf": 0.7}}, "Si_O_Si_bridges": 41, "oxygens_on_one_Si": 13, "O_O_bonds": 0}, "structure_from_the_learned_potentials": {"cell_angstrom": [10.5, 10.5, 29.0], "elements": "Si Si Si O Si O Si O O O O Si Si Si Si O O Si O Si Si O O Si O Si O O Si O O Si O Si O Si Si O Si Si Si O O O O O O O O Si O O O O Si O O O O O O O O O O O O O O O O O O Hf Hf O O O O O O O O O Hf O O O O O O O O Hf O O O Hf O Hf O O Hf O Hf Hf Hf O O O Hf O O Hf Hf O O Hf O O Hf Hf O O O Hf Hf O O Hf Hf O Hf O O O O Hf Hf O O Hf O O O La Dy Dy O La O O O Dy O Dy O O Dy O O O O Dy", "tags": "10111100011101110101110110100110100001000111000001010100100100000101011121111211211122212221211122121122112222222211222211212111121121211212122111111111111111111111", "positions_angstrom": [[2.994, 6.983, 11.215], [4.583, 10.281, 6.061], [5.647, 6.011, 10.958], [2.363, 9.318, 14.882], [8.505, 6.194, 11.988], [8.44, 3.984, 9.987], [7.96, 3.932, 8.447], [3.571, 0.845, 5.303], [2.392, 4.998, 7.565], [1.507, 3.4, 13.115], [5.944, 6.884, 9.612], [8.009, 2.368, 13.483], [2.43, 1.911, 5.82], [3.644, 10.147, 11.224], [4.692, 3.074, 10.426], [3.173, 0.556, 9.856], [4.439, 0.126, 7.664], [1.844, 4.077, 11.685], [9.932, 1.533, 7.319], [9.469, 3.564, 11.176], [8.988, 8.621, 13.392], [4.445, 6.612, 11.85], [4.771, 2.489, 8.842], [0.764, 9.217, 14.921], [5.411, 4.522, 10.425], [3.667, 1.329, 8.466], [3.095, 6.561, 9.637], [2.744, 3.464, 5.392], [8.448, 7.494, 6.618], [6.94, 6.062, 11.902], [3.277, 0.541, 12.566], [3.612, 7.319, 6.348], [1.973, 5.776, 11.801], [7.721, 10.218, 5.879], [0.664, 5.128, 5.699], [2.115, 6.365, 8.397], [6.062, 6.389, 8.086], [8.878, 2.329, 12.034], [2.249, 4.91, 5.94], [8.604, 1.15, 8.173], [9.87, 1.815, 5.716], [3.16, 3.442, 10.948], [9.003, 6.978, 13.269], [8.946, 6.851, 10.48], [9.361, 3.34, 5.378], [0.924, 1.578, 5.251], [7.606, 2.42, 7.988], [9.434, 7.773, 7.896], [8.337, 8.736, 5.577], [9.745, 6.892, 9.16], [4.711, 6.505, 7.226], [5.5, 2.08, 11.391], [7.852, 10.403, 7.492], [8.274, 9.159, 12.098], [9.651, 4.77, 6.122], [9.295, 4.494, 7.694], [0.662, 6.276, 9.128], [6.132, 10.405, 5.534], [3.072, 6.178, 5.292], [9.317, 4.816, 12.232], [4.128, 8.732, 5.762], [7.008, 7.414, 7.312], [8.808, 6.131, 5.787], [6.715, 4.896, 8.076], [2.352, 7.602, 7.358], [8.35, 8.882, 14.899], [8.712, 0.802, 5.136], [2.793, 8.611, 11.29], [2.51, 1.845, 7.447], [8.728, 0.809, 9.71], [7.325, 0.865, 13.431], [0.524, 3.648, 10.734], [8.679, 1.806, 23.791], [3.255, 7.093, 19.723], [8.698, 10.473, 19.553], [6.861, 0.31, 18.903], [2.016, 3.91, 18.056], [8.649, 3.557, 21.836], [9.797, 6.853, 18.199], [9.476, 1.805, 20.235], [0.994, 8.792, 23.864], [4.453, 10.414, 18.162], [4.478, 5.307, 16.236], [9.853, 5.329, 20.251], [4.804, 5.294, 22.32], [8.683, 8.798, 23.8], [8.646, 0.045, 21.844], [4.647, 8.735, 20.255], [5.923, 3.547, 22.024], [3.433, 1.798, 23.802], [8.652, 7.056, 21.835], [4.503, 1.82, 20.132], [0.679, 7.05, 22.035], [3.28, 3.544, 19.73], [7.104, 7.318, 17.789], [2.067, 5.352, 20.138], [3.435, 8.789, 23.791], [7.393, 7.047, 23.417], [1.648, 0.202, 18.047], [10.059, 5.302, 22.322], [9.076, 2.443, 14.694], [4.54, 7.358, 18.105], [7.388, 3.552, 23.417], [3.4, 7.028, 21.842], [8.448, 7.073, 19.739], [3.052, 0.183, 19.646], [10.059, 8.797, 22.333], [3.394, 0.051, 21.846], [3.394, 3.538, 21.837], [3.433, 5.285, 23.797], [10.06, 1.8, 22.329], [0.992, 1.8, 23.859], [0.99, 5.3, 23.854], [7.391, 0.049, 23.425], [5.861, 8.902, 18.711], [1.257, 2.59, 16.046], [0.671, 3.55, 22.038], [2.144, 0.045, 23.434], [6.244, 8.795, 23.848], [0.672, 0.047, 22.05], [8.562, 3.631, 19.665], [3.105, 3.815, 16.243], [6.238, 5.298, 23.846], [9.897, 8.851, 20.15], [8.68, 5.306, 23.787], [0.696, 5.372, 18.7], [5.704, 1.657, 17.953], [8.911, 9.318, 17.681], [7.4, 5.395, 19.688], [2.143, 7.042, 23.427], [8.72, 7.541, 16.498], [9.434, 1.187, 17.837], [4.802, 1.799, 22.326], [7.334, 8.696, 20.05], [6.24, 1.805, 23.849], [1.932, 1.977, 19.73], [6.996, 3.144, 18.519], [4.811, 8.793, 22.324], [0.727, 2.034, 17.938], [5.918, 0.048, 22.04], [6.378, 1.241, 16.175], [2.143, 3.546, 23.425], [5.925, 7.044, 22.026], [4.585, 5.263, 19.988], [4.367, 3.244, 17.885], [3.153, 7.171, 16.002], [5.829, 5.269, 18.103], [0.64, 8.782, 18.253], [3.67, 2.39, 14.938], [10.318, 4.504, 14.845], [8.79, 5.716, 15.874], [6.768, 3.357, 13.582], [0.326, 8.071, 16.009], [8.514, 0.533, 15.946], [1.884, 5.313, 15.589], [7.194, 0.267, 11.196], [1.953, 6.92, 18.053], [0.181, 0.198, 15.246], [1.876, 1.347, 14.187], [9.964, 3.789, 18.204], [2.184, 8.834, 19.851], [5.219, 9.837, 11.158], [0.095, 8.914, 13.451], [5.264, 1.768, 13.623]]}, "structure_after_r2SCAN": {"cell_angstrom": [10.5, 10.5, 29.0], "elements": "Si Si Si O Si O Si O O O O Si Si Si Si O O Si O Si Si O O Si O Si O O Si O O Si O Si O Si Si O Si Si Si O O O O O O O O Si O O O O Si O O O O O O O O O O O O O O O O O O Hf Hf O O O O O O O O O Hf O O O O O O O O Hf O O O Hf O Hf O O Hf O Hf Hf Hf O O O Hf O O Hf Hf O O Hf O O Hf Hf O O O Hf Hf O O Hf Hf O Hf O O O O Hf Hf O O Hf O O O La Dy Dy O La O O O Dy O Dy O O Dy O O O O Dy", "tags": "10111100011101110101110110100110100001000111000001010100100100000101011121111211211122212221211122121122112222222211222211212111121121211212122111111111111111111111", "positions_angstrom": [[3.039, 7.065, 11.145], [4.583, 10.281, 6.061], [5.702, 6.055, 10.971], [2.436, 9.239, 14.312], [8.532, 6.286, 12.025], [8.468, 4.032, 9.976], [7.96, 3.932, 8.447], [3.571, 0.845, 5.303], [2.392, 4.998, 7.565], [1.478, 3.579, 13.021], [5.989, 6.899, 9.608], [8.351, 2.352, 13.221], [2.43, 1.911, 5.82], [3.558, 10.192, 11.14], [4.717, 3.117, 10.417], [3.068, 0.583, 9.784], [4.439, 0.126, 7.664], [1.896, 4.24, 11.618], [9.932, 1.533, 7.319], [9.62, 3.748, 11.094], [8.892, 8.825, 13.11], [4.487, 6.714, 11.806], [4.771, 2.489, 8.842], [0.835, 9.286, 14.392], [5.463, 4.557, 10.453], [3.667, 1.329, 8.466], [3.147, 6.553, 9.595], [2.744, 3.464, 5.392], [8.448, 7.494, 6.618], [6.965, 6.108, 11.958], [3.195, 0.619, 12.413], [3.612, 7.319, 6.348], [2.036, 5.91, 11.791], [7.721, 10.218, 5.879], [0.664, 5.128, 5.699], [2.115, 6.365, 8.397], [6.062, 6.389, 8.086], [9.316, 2.394, 11.886], [2.249, 4.91, 5.94], [8.604, 1.15, 8.173], [9.87, 1.815, 5.716], [3.204, 3.54, 10.93], [9.061, 7.166, 13.241], [8.959, 6.874, 10.495], [9.361, 3.34, 5.378], [0.924, 1.578, 5.251], [7.606, 2.42, 7.988], [9.434, 7.773, 7.896], [8.337, 8.736, 5.577], [9.775, 6.982, 9.202], [4.711, 6.505, 7.226], [5.53, 2.105, 11.352], [7.852, 10.403, 7.492], [8.002, 9.024, 11.83], [9.651, 4.77, 6.122], [9.295, 4.494, 7.694], [0.68, 6.351, 9.131], [6.132, 10.405, 5.534], [3.072, 6.178, 5.292], [9.394, 4.936, 12.21], [4.128, 8.732, 5.762], [7.008, 7.414, 7.312], [8.808, 6.131, 5.787], [6.715, 4.896, 8.076], [2.352, 7.602, 7.358], [8.326, 9.152, 14.621], [8.712, 0.802, 5.136], [2.733, 8.656, 11.197], [2.51, 1.845, 7.447], [8.711, 0.793, 9.696], [7.569, 0.913, 13.113], [0.634, 3.937, 10.57], [9.135, 2.229, 23.266], [3.611, 7.51, 19.188], [9.05, 10.796, 19.131], [7.388, 0.579, 17.984], [2.342, 4.117, 17.765], [9.105, 3.98, 21.312], [10.121, 7.135, 17.663], [10.013, 2.25, 19.662], [1.45, 9.215, 23.34], [4.857, 10.797, 17.677], [4.655, 5.553, 15.662], [10.297, 5.721, 19.713], [5.259, 5.717, 21.796], [9.138, 9.222, 23.276], [9.102, 0.469, 21.32], [5.0, 9.168, 19.73], [6.379, 3.971, 21.5], [3.889, 2.222, 23.278], [9.108, 7.48, 21.31], [5.034, 2.223, 19.599], [1.135, 7.474, 21.51], [3.737, 3.947, 19.266], [7.366, 7.662, 17.426], [2.49, 5.788, 19.586], [3.891, 9.213, 23.266], [7.849, 7.471, 22.892], [2.132, 0.601, 17.589], [10.515, 5.726, 21.797], [9.362, 2.378, 14.489], [4.85, 7.755, 17.537], [7.844, 3.975, 22.892], [3.856, 7.451, 21.318], [8.824, 7.497, 19.216], [3.471, 0.487, 19.182], [10.515, 9.22, 21.809], [3.85, 0.474, 21.321], [3.85, 3.962, 21.312], [3.889, 5.708, 23.272], [10.516, 2.223, 21.804], [1.448, 2.224, 23.334], [1.446, 5.723, 23.33], [7.846, 0.473, 22.9], [6.22, 9.267, 18.184], [1.453, 2.797, 15.833], [1.127, 3.973, 21.514], [2.6, 0.469, 22.91], [6.7, 9.218, 23.324], [1.128, 0.47, 21.526], [8.955, 4.085, 19.159], [3.279, 4.072, 15.896], [6.694, 5.722, 23.321], [10.304, 9.249, 19.602], [9.136, 5.73, 23.263], [1.114, 5.757, 18.128], [6.027, 2.052, 17.536], [9.193, 9.424, 17.238], [7.807, 5.785, 19.169], [2.598, 7.465, 22.903], [8.91, 7.68, 16.044], [9.951, 1.207, 17.486], [5.258, 2.222, 21.802], [7.689, 9.15, 19.585], [6.696, 2.228, 23.325], [2.422, 2.276, 19.447], [7.406, 3.463, 18.057], [5.267, 9.217, 21.799], [1.076, 2.317, 17.815], [6.374, 0.472, 21.516], [6.544, 1.664, 15.661], [2.599, 3.969, 22.901], [6.381, 7.467, 21.501], [5.023, 5.65, 19.44], [4.732, 3.646, 17.389], [3.356, 7.401, 15.482], [6.262, 5.635, 17.489], [0.936, 9.25, 17.594], [3.769, 2.65, 14.585], [10.273, 4.509, 15.014], [8.482, 5.781, 15.779], [7.193, 3.451, 13.334], [0.384, 8.065, 15.381], [8.681, 0.634, 15.786], [1.862, 5.528, 15.588], [7.041, 0.248, 11.022], [2.244, 7.39, 17.562], [0.424, 0.192, 15.101], [1.932, 1.577, 13.968], [10.28, 4.164, 17.6], [2.502, 9.213, 19.323], [5.105, 9.821, 10.968], [-0.044, 9.287, 12.986], [5.591, 2.037, 13.644]]}, "notes_on_the_results": {"known_limit": "Where our DFT code holds a lanthanide's 4f shell in the core, it uses pslibrary's PAW files with an added f projector. That projector was set by agreement with VASP, so a repeat in VASP isn't wholly independent. "}, "run_times": ["melt and quench of 2 cells with the learned potential PET-MAD, 64 runs (164 atoms): 2,496 to 7,906 s each on 4 vCPUs (AMD EPYC, Intel Xeon).", "r²SCAN relaxation in our DFT code, 128 runs (164 atoms): 144 to 1,318 s each on 16 vCPUs (AMD EPYC, Intel Xeon).", "HSE06 single point in our DFT code, 4 runs (164 atoms): 440 to 667 s each on 16 vCPUs (AMD EPYC)."]}